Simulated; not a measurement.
{"formula": "KNi2P2", "space_group": "C2/m", "property": "Bader charges", "method": {"name": "r²SCAN, with Bader's analysis of the density", "program": "our DFT code", "known_error": "In our tests on over 100 crystals, our DFT code's and VASP's mean charges of an element differed by 0.01 e in the median, and by about 0.3 e at most, in perchlorates, where our DFT code's match a calculation with all the electrons."}, "notes": ["A Bader charge is not an oxidation state: in a salt it's usually smaller, and in an alloy it also counts how the atoms share the space.", "Our own script averages the atoms' charges, and gives any maximum of the density on a bond between two like atoms of a non-metal or metalloid to those atoms.", "Electrons between the atoms, as in an electride, count as an atom's unless the density has a maximum there."], "structure": {"cell": {"a": 5.05, "b": 6.198, "c": 6.377, "beta": 108.73}, "sites": [["K", "2a", 0, 0, 0], ["Ni", "4h", 0, 0.203, 0.5], ["P", "4i", 0.3717, 0, 0.638]], "relaxed_in": "r²SCAN", "starting_structure": "a calculated one from the Alexandria database"}, "values": {"mean_charges_e": {"K": 0.8, "Ni": 0.09, "P": -0.49}, "mean_basin_volumes_Å3": {"K": 21.3, "Ni": 13.2, "P": 23.3}}, "ground_state": {"method": "r²SCAN", "program": "our DFT code", "energy_above_hull_meV_per_atom": 0, "magnetic_order": "none"}, "run_times": {"this_property": ["Our DFT code, r²SCAN single point with Bader charges (5 atoms, 960 k-points): 14 s on 4 vCPUs (AMD EPYC)."]}}